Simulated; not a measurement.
{"formula": "Hf2CoRhAs2", "space_group": "Pm", "property": "spin–orbit splittings at the band edges", "method": {"name": "r²SCAN with spin–orbit coupling", "program": "dft", "known_error": "In our tests on 11 semiconductors with no atom heavier than tellurium, r²SCAN's split-off energies were typically 5% under the measured ones (in Carrier and Wei, arXiv:cond-mat/0403409), while its gaps are usually too narrow, and its spin splittings have had only one test against measurement (Sakano et al., arXiv:1205.3005)."}, "notes": ["The bands, and so the gap, were made self-consistent with spin–orbit coupling, with no atom moved.", "Coordinates of k are in the reciprocal axes of the conventional cell.", "The remaining notes are on the crystal's structure and ground state.", "r²SCAN puts the magnetic metals Cr, Fe and Co too low in energy beside many of their compounds, so one that has been made can seem unstable, most of all where that element is among its competing phases."], "values": {"r²SCAN_gap_without_the_coupling_eV": 1.08, "r²SCAN_gap_with_the_coupling_eV": 1.07, "valence_top_at": "near k = (0, 0, 0.04)", "conduction_bottom_at": "near k = (0.5, 0.5, −0.46)", "valence_spin_splitting_meV": 3, "valence_spin_splitting_coefficient_α_eV_Å": 0.08, "conduction_spin_splitting_meV": 1, "conduction_spin_splitting_coefficient_α_eV_Å": "under 0.05"}, "structure": {"cell": {"a": 7.255, "b": 4.17, "c": 13.868, "beta": 99.71}, "sites": [["Hf", "1a", 0, 0, 0], ["Hf", "1a", 0.2408, 0, 0.7483], ["Hf", "1a", 0.4885, 0, 0.4874], ["Hf", "1a", 0.7522, 0, 0.2482], ["Hf", "1b", 0.2362, 0.5, 0.246], ["Hf", "1b", 0.4806, 0.5, 0.9935], ["Hf", "1b", 0.7388, 0.5, 0.7443], ["Hf", "1b", 0.9896, 0.5, 0.4877], ["Co", "1a", 0.0569, 0, 0.1851], ["Co", "1a", 0.3006, 0, 0.9333], ["Co", "1a", 0.8046, 0, 0.4294], ["Co", "1b", 0.3015, 0.5, 0.428], ["Rh", "1a", 0.5504, 0, 0.6793], ["Rh", "1b", 0.0521, 0.5, 0.6806], ["Rh", "1b", 0.5553, 0.5, 0.1835], ["Rh", "1b", 0.8038, 0.5, 0.9344], ["As", "1a", 0.1182, 0, 0.3686], ["As", "1a", 0.3583, 0, 0.1186], ["As", "1a", 0.6056, 0, 0.8722], ["As", "1a", 0.8625, 0, 0.6102], ["As", "1b", 0.1228, 0.5, 0.8729], ["As", "1b", 0.3608, 0.5, 0.6095], ["As", "1b", 0.6179, 0.5, 0.3729], ["As", "1b", 0.8776, 0.5, 0.1249]], "relaxed_in": "r²SCAN", "starting_structure": "a calculated one from the Open Quantum Materials Database"}, "ground_state": {"method": "r²SCAN", "program": "dft", "energy_above_hull_meV_per_atom": 16, "magnetic_order": "none"}, "notes_on_the_results": {"notes": ["Without the coupling, neither edge is a threefold level that lies clear of the other bands, so no split-off energy is given.", "Spins at the valence edge: the band's two branches lie 2.8 meV apart. The edge lies 0.019 Å⁻¹ from Γ, where time reversal makes them meet, and under 1 meV higher than the band there. Near Γ they part by 2αk, with a linear coefficient α of 0.08 eV Å roughly along [2 0 −3], under 0.05 along [0 1 0], and next to nothing at right angles to both. The spins turn the opposite way to k as k goes round the point, in Dresselhaus's pattern. Their component along any one axis makes up at most 67% of their squared length, with each direction of k weighted by its splitting squared. Rashba's pattern makes up 12% of the spins' squared length, with the same weights.", "Spins at the conduction edge: the band's two branches lie within 1 meV of each other. Near the zone-boundary point k = (0.5, 0.5, −0.5) they have no splitting that is linear in k, or one with a coefficient under 0.05 eV Å. The fit gives about 0.033, which is too small to be resolved here.", "The remaining notes are on the crystal's structure and ground state.", "At its size, the gap in r²SCAN is typically 20 to 40% too narrow, by our tests, and can be under half the real one."]}, "run_times": {"this_property": ["r²SCAN+SOC single point with band energies (24 atoms, 24 k-points, with a search for the band edges over many further k-points): 8.9 min on 16 vCPUs (Intel Xeon)."]}}